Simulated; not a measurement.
{"formula": "Cs4HClF2", "space_group": "P2/m", "property": "Bader charges", "method": {"name": "r²SCAN+rVV10, with Bader's analysis of the density", "program": "our DFT code", "known_error": "In our tests on over 100 crystals, our DFT code's and VASP's mean charges of an element differed by 0.01 e in the median, and by about 0.3 e at most, in perchlorates, where our DFT code's match a calculation with all the electrons."}, "notes": ["A Bader charge is not an oxidation state: in a salt it's usually smaller, and in an alloy it also counts how the atoms share the space.", "Our own script averages the atoms' charges, and gives any maximum of the density on a bond between two like atoms of a non-metal or metalloid to those atoms.", "The remaining notes are on the crystal's structure and ground state.", "The gap in r²SCAN+rVV10 is typically 20 to 30% too narrow, by our tests."], "values": {"mean_charges_e": {"Cs": 0.85, "H": -0.77, "Cl": -0.84, "F": -0.89}, "mean_basin_volumes_Å3": {"Cs": 38.2, "H": 22.6, "Cl": 36.0, "F": 18.5}}, "structure": {"cell": {"a": 7.669, "b": 4.409, "c": 7.815, "beta": 109.01}, "sites": [["Cs", "2m", 0.2284, 0, 0.7147], ["Cs", "2n", 0.2487, 0.5, 0.2766], ["H", "1a", 0, 0, 0], ["Cl", "1e", 0.5, 0.5, 0], ["F", "1f", 0, 0.5, 0.5], ["F", "1g", 0.5, 0, 0.5]], "relaxed_in": "r²SCAN+rVV10", "starting_structure": "a calculated one from the Alexandria database"}, "ground_state": {"method": "r²SCAN+rVV10", "program": "our DFT code", "energy_above_hull_meV_per_atom": 37, "magnetic_order": "none"}, "run_times": {"this_property": ["Our DFT code, r²SCAN+rVV10 single point with Bader charges (8 atoms, 144 k-points): 28 s on 4 vCPUs (Intel Xeon)."]}}